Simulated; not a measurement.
{"formula": "Bi12TiO20", "space_group": "I23", "property": "elastic stiffness", "method": {"name": "r²SCAN, from the stresses under strains of about 1% with the atoms relaxed, at 0 K", "program": "dft", "known_error": "In our tests of r²SCAN on semiconductors and insulators without moments, the bulk modulus was typically 6% from the measured one (167 crystals), and the shear modulus 4%, mostly too high (57)."}, "notes": ["The constants are the independent ones, in Voigt's notation.", "The first three moduli are a polycrystal's, as Hill's means of Reuss's and Voigt's bounds, and they give the sound speeds and the Debye temperature. The hydrostatic bulk modulus is a single crystal's, in the limit of zero pressure. The minimum conductivity is Cahill's estimate of what vibrations alone would carry in the same solid fully disordered, at high temperature, and isn't the crystal's.", "An elastically stable crystal can still have unstable vibrations.", "The values leave out spin–orbit coupling.", "The remaining notes are on the crystal's structure and ground state.", "With spin–orbit coupling a gap in r²SCAN is usually too narrow, so it needn't be nearer the real one than the gap without."], "caution": "The crystal's structure or ground state is in some doubt; see the notes after the results.", "structure": {"cell": {"a": 10.217}, "sites": [["Bi", "24f", 0.0159, 0.1769, 0.3189], ["Ti", "2a", 0, 0, 0], ["O", "8c", 0.1932, 0.1932, 0.1932], ["O", "8c", 0.3967, 0.3967, 0.3967], ["O", "24f", 0.0125, 0.3667, 0.7478]], "relaxed_in": "r²SCAN", "starting_structure": "a calculated one from the Materials Project"}, "values": {"bulk_modulus_GPa": 61.3, "shear_modulus_GPa": 31.7, "young_modulus_GPa": 81.1, "poisson_ratio": 0.28, "elastically_stable": true, "elastic_constants_GPa": {"C11": 127, "C12": 28.5, "C44": 23.5}, "density_g_per_cm3": 8.96, "hydrostatic_bulk_modulus_GPa": 61.3, "bulk_modulus_bounds_GPa": [61.3, 61.3], "shear_modulus_bounds_GPa": [29.6, 33.8], "universal_anisotropy_index": 0.7, "bulk_over_shear_modulus": 1.93, "young_moduli_along_x_y_z_GPa": [116, 116, 116], "linear_compressibilities_along_x_y_z_per_TPa": [5.44, 5.44, 5.44], "longitudinal_sound_speed_km_per_s": 3.4, "transverse_sound_speed_km_per_s": 1.88, "mean_sound_speed_km_per_s": 2.1, "debye_temperature_K": 247, "minimum_lattice_thermal_conductivity_W_per_m_K": 0.62}, "measured": ["Measured: C11 112 GPa (295 K, piezoelectric resonance).", "Measured: C11 125 GPa (295 K).", "Measured: C12 26 GPa (295 K, piezoelectric resonance).", "Measured: C44 25 GPa (295 K, piezoelectric resonance).", "Measured: C44 24 GPa (295 K).", "Measured: density 9.1 g/cm³ (sillenite, single crystal, pycnometry).", "Measured: density 9074 kg/m³."], "ground_state": {"method": "r²SCAN", "program": "dft", "energy_above_hull_meV_per_atom": 0, "magnetic_order": "none"}, "notes_on_the_results": {"notes": ["The remaining notes are on the crystal's structure and ground state.", "The ground state's band edges weren't searched for again with spin–orbit coupling, so its gap with that may be too wide.", "Without spin–orbit coupling, a wide gap in r²SCAN of an oxide of Bi is typically within about 10% of the measured edge of absorption."]}, "run_times": {"this_property": ["r²SCAN relaxation in a fixed cell for the elastic constants, 3 runs (33 atoms, 32 k-points): from 10 s (1 step) to 1.9 min (12 steps) on 16 vCPUs (AMD EPYC), summing to 3.6 min."]}}